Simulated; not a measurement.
{"formula": "RbSc(SeO3)2", "space_group": "P6_3mc", "property": "relaxed structure and ground state", "method": {"name": "vdW-DF2", "program": "VASP 6.6.1", "in_general": "The crystal is relaxed with density functional theory in VASP, a plane-wave PAW code, using vdW-DF2, a nonlocal van der Waals functional, with spin. DFT starts from a learned potential's guess (PET-MAD or PET-OMat) where that lies near the starting structure, and from the starting structure too where the guess goes far. A few collinear magnetic orders are tried wherever a moment survives, and the relaxation keeps the starting symmetry unless such an order lowers it. All this is at 0 K, for perfectly ordered crystals, without zero-point energy, spin–orbit coupling or a Hubbard U. VASP gives the energies, forces and stresses, and our own optimiser moves the atoms and the cell, with the stress corrected for the finite cutoff."}, "structure": {"cell": {"a": 5.76, "c": 12.26}, "sites": [["Rb", "2b", "1/3", "2/3", 0], ["Sc", "2b", "1/3", "2/3", 0.3104], ["Se", "2a", 0, 0, 0.3467], ["Se", "2b", "1/3", "2/3", 0.6501], ["O", "6c", 0.1575, 0.8425, 0.4126], ["O", "6c", 0.4922, 0.5078, 0.7106]], "relaxed_in": "vdW-DF2", "starting_structure": "a measured one from the Crystallography Open Database", "before_relaxation": {"space_group": "P6_3mc", "cell": {"a": 5.593, "c": 12.233}, "sites": [["Rb", "2b", "1/3", "2/3", 0], ["Sc", "2b", "1/3", "2/3", 0.31], ["Se", "2a", 0, 0, 0.346], ["Se", "2b", "1/3", "2/3", 0.6551], ["O", "6c", 0.1559, 0.8441, 0.4097], ["O", "6c", 0.4894, 0.5106, 0.7129]]}}, "values": {"volume_Å3_per_atom": 17.62, "density_g_per_cm3": 3.62, "formation_energy_eV_per_atom": -1.905, "band_gap_eV": 3.87, "least_direct_gap_eV": 3.87, "magnetic_order": "none"}, "measured": ["Measured at 298 K: a = 5.593 Å and c = 12.233 Å (Song and Ok, Inorganic Chemistry, 2015; COD 4342920). The relaxed volume is 6.3% larger. In the measured cell, the relaxed fractional coordinates put every atom within 0.06 Å of its measured place."], "notes_on_the_results": {"notes": ["Relaxed RbSc(SeO₃)₂: space group P6_3mc, 20 atoms in the primitive cell, 17.62 Å³ per atom, 3.62 g/cm³", "Neighbours: Rb has 9 O (6 at 3.07 and 3 at 3.11 Å). Sc has 6 O (3 at 2.13 and 3 at 2.16 Å) [ScO₆ octahedron]. Se1 has 3 O at 1.77 Å [SeO₃ trigonal pyramid]. Se2 has 3 O at 1.75 Å [SeO₃ trigonal pyramid]. O1 has 1 Se at 1.77 Å, 1 Sc at 2.16 Å (Se–O–Sc 117°) and 2 Rb at 3.07 Å. O2 has 1 Se at 1.75 Å, 1 Sc at 2.13 Å (Se–O–Sc 170°) and 1 Rb at 3.11 Å. The shortest Rb–Sc distance is 3.81 Å.", "Formation energy: −1.905 eV per atom, from bcc Rb (space group Im-3m), hcp Sc (space group P6_3/mmc), trigonal Se (space group P3_121) and O₂ molecules.", "Magnetism: no moments survive from a start with parallel spins.", "Band gap (vdW-DF2): 3.87 eV, direct, at Γ."]}, "run_times": {"this_calculation": ["VASP, vdW-DF2 single point, 2 runs (20 atoms): 91 s (75 k-points) and 3.3 min (32 k-points, spin-polarised, light settings) on 32 vCPUs (AMD EPYC).", "The learned potential PET-OMat, finite-difference Hessian to precondition DFT's relaxation (20 atoms): 10 s on 4 vCPUs (AMD EPYC).", "VASP, vdW-DF2 relaxation (20 atoms, 32 k-points, 4 steps): 5.1 min on 32 vCPUs (AMD EPYC).", "VASP, vdW-DF2 single point with band energies (20 atoms, 32 k-points, bands at 42 k-points): 3.0 min on 32 vCPUs (AMD EPYC).", "Together these used 6.9 vCPU-hours."]}}